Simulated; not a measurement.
{"formula": "La7Zn3", "space_group": "C2/m", "property": "electric field gradients and quadrupole couplings", "method": {"name": "r²SCAN", "program": "dft", "known_error": "In our tests on 74 crystals, 83 quadrupole couplings of various elements lay typically 10% from the measured ones, and within 25% four times in five, though small ones can be far off."}, "notes": ["The gradients are for atoms at rest. Vzz is the tensor's principal value of largest size. A coupling is the size of eQVzz/h, for the isotope's tabulated quadrupole moment Q (Stone, IAEA, INDC(NDS)-0833, 2021). A site's number counts its element's sites in the structure's order."], "caution": "Some of these results are doubtful; see the notes after them.", "structure": {"cell": {"a": 17.248, "b": 5.3, "c": 6.916, "beta": 106.06}, "sites": [["La", "2a", 0, 0, 0], ["La", "4i", 0.1933, 0, 0.6407], ["La", "4i", 0.3536, 0, 0.066], ["La", "4i", 0.4226, 0, 0.634], ["Zn", "2c", 0, 0, 0.5], ["Zn", "4i", 0.1911, 0, 0.1921]], "relaxed_in": "r²SCAN", "starting_structure": "a calculated one from the Alexandria database"}, "values": {"sites": {"La1": {"Vzz_1e21_V_per_m2": 16.6, "asymmetry": 0.33, "Vzz_axis": "along b", "isotope": "139La", "quadrupole_coupling_size_MHz": 82.8, "highest_NQR_line_MHz": 17.5}, "La2": {"Vzz_1e21_V_per_m2": -8.24, "asymmetry": 0.45, "Vzz_axis": "at 54° to its shortest bond (to Zn)", "isotope": "139La", "quadrupole_coupling_size_MHz": 41.1, "highest_NQR_line_MHz": 8.61}, "La3": {"Vzz_1e21_V_per_m2": 7.13, "asymmetry": 0.05, "Vzz_axis": "at 72° to its shortest bond (to Zn)", "isotope": "139La", "quadrupole_coupling_size_MHz": 35.5, "highest_NQR_line_MHz": 7.61}, "La4": {"Vzz_1e21_V_per_m2": 9.61, "asymmetry": 0.04, "Vzz_axis": "at 82° to its shortest bond (to Zn)", "isotope": "139La", "quadrupole_coupling_size_MHz": 47.9, "highest_NQR_line_MHz": 10.3}, "Zn1": {"Vzz_1e21_V_per_m2": -2.28, "asymmetry": 0.45, "isotope": "67Zn", "quadrupole_coupling_size_MHz": 6.72, "highest_NQR_line_MHz": 1.94}, "Zn2": {"Vzz_1e21_V_per_m2": 2.01, "asymmetry": 0.34, "isotope": "67Zn", "quadrupole_coupling_size_MHz": 5.94, "highest_NQR_line_MHz": 1.74}}}, "ground_state": {"method": "r²SCAN", "program": "dft", "energy_above_hull_meV_per_atom": 29, "magnetic_order": "none"}, "notes_on_the_results": {"notes": ["At Zn1 and Zn2, a coarser mesh of k-points may change the gradient by up to a quarter, or by 0.04 × 10²¹ V/m² where it is small."]}, "run_times": {"this_property": ["r²SCAN single point with electric field gradients, 2 runs (10 atoms): 36 s (720 k-points) and 50 s (1,500 k-points) on 16 vCPUs (AMD EPYC)."]}}